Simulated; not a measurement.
{"formula": "SrGeO3", "space_group": "R-3", "property": "refractive index and optical absorption", "method": {"name": "r²SCAN by independent particles, moved to HSE06's gap, without excitons, local fields, phonons or spin–orbit coupling", "program": "dft", "known_error": "In our tests on 54 crystals with direct gaps over 1.2 eV, it missed the refractive index measured below the gap by 3% on average, while Abbe numbers were about a quarter too high, and absorption near the edge was often only half the measured."}, "notes": ["Coordinates of k are in the reciprocal axes of the conventional cell.", "The remaining notes are on the crystal's structure and ground state.", "The gap in r²SCAN is typically 20 to 30% too narrow, by our tests."], "caution": "The crystal's structure or ground state is in some doubt; see the notes after the results.", "structure": {"cell": {"a": 5.238, "c": 16.113}, "sites": [["Sr", "6c", 0, 0, 0.1305], ["Ge", "6c", 0, 0, 0.3384], ["O", "18f", 0.0065, 0.4141, 0.9316]], "relaxed_in": "r²SCAN", "starting_structure": "a calculated one from the Open Quantum Materials Database"}, "values": {"refractive_index_at_long_wavelengths": 1.85, "electronic_permittivity": 3.41, "refractive_index_at_589_nm": 1.87, "refractive_index_at_589_nm_by_polarisation": {"across c": 1.88, "along c": 1.86}, "birefringence_at_long_wavelengths": 0.021, "birefringence_at_589_nm": 0.023, "abbe_number": 50, "onset_of_direct_absorption_at_1_per_μm_eV": 5.86, "onset_above_band_gap_eV": 0.57, "onset_of_direct_absorption_at_10_per_μm_eV": 6.23, "direct_absorption_at_589_nm_per_μm": 0, "efficiency_of_an_ideal_solar_cell_0.5_μm_thick_by_direct_absorption_percent": 0.0}, "ground_state": {"method": "r²SCAN", "program": "dft", "energy_above_hull_meV_per_atom": 167, "magnetic_order": "none"}, "notes_on_the_results": {"notes": ["Every transition is moved up by 1.03 eV, which makes the least direct gap 5.66 eV, as in HSE06. The band gap in HSE06 is 5.29 eV, and without phonons nothing is absorbed between the two.", "The transition across r²SCAN's least direct gap, at a point near k = (0.04, 0.01, 0), is weak: its Kane energy 2|p|²/m is 0.09 eV, as a mean over polarisations (0.08 across c and 0.13 along c). The first transition at that point whose mean Kane energy is 1 eV or more lies 0.28 eV higher.", "The polarisations' onsets lie close together: their spread, from where one reaches 1 per μm to where all do, is 0.07 eV.", "Up to 13 eV, the mean ε₂, smoothed by 0.1 eV, has peaks of 2.5 at 7.4 eV, 5.0 at 10.7 eV and 4.4 at 12.4 eV.", "The onsets share the error of HSE06's gap. In our tests on crystals other than halides to which it gave 4 to 6 eV, HSE06 missed 14 measured band gaps by 0.4 eV on average, nearly always too narrow, and 28 edges of absorption by as much, either way.", "The remaining notes are on the crystal's structure and ground state.", "The crystal lies 167 meV per atom above another structure of this formula, a measured one (COD 1530475) in space group P-1."]}, "run_times": {"this_property": ["HSE06 single point with band energies (10 atoms, 50 k-points, bands at 4 k-points): 8 s on 16 vCPUs (AMD EPYC).", "r²SCAN single point with independent-particle optics (10 atoms, 162 k-points, 81-point k-mesh for the optics, 81 bands, k·p interpolation between the k-points): 37 s on 4 vCPUs (Intel Xeon).", "r²SCAN single point with independent-particle optics (10 atoms, 162 k-points, 1 k-point for the optics, 29 empty bands): 14 s on 4 vCPUs (Intel Xeon).", "Together these used 5.5 vCPU-minutes."]}}